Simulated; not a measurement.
{"formula": "TlInTe2", "space_group": "I4/mcm", "property": "infrared spectrum", "method": {"name": "r²SCAN+rVV10, from the harmonic vibrations at Γ and the Born charges, with the response to a field in r²SCAN", "program": "dft", "known_error": "In our tests of r²SCAN on 200 measured infrared and Raman lines of 41 crystals, half of the frequencies were within 1.6% and nine in ten within 7%, soft ones worst, but no intensity was compared with a measurement."}, "notes": ["Only a few kinds of bond are examined in naming a mode's motion, so it may also stretch others.", "The lines are at their harmonic, transverse frequencies. Stability away from Γ wasn't calculated. Intensities are areas, averaged over directions and for a mole of the formula as it's written. A relative one has the largest as 100, and is null where symmetry forbids the line. Brackets give the direction of the field that is absorbed. Only the main shares of the kinetic energy are given.", "The values leave out spin–orbit coupling.", "The remaining notes are on the crystal's structure and ground state.", "Without spin–orbit coupling, a narrow gap in r²SCAN+rVV10 of a compound of Sb, Te, Hg or Tl can be too wide as well as too narrow."], "structure": {"cell": {"a": 8.524, "c": 7.22}, "sites": [["Tl", "4a", 0, 0, 0.25], ["In", "4b", 0, 0.5, 0.25], ["Te", "8h", 0.1803, 0.6803, 0]], "relaxed_in": "r²SCAN+rVV10", "starting_structure": "a measured one from the Crystallography Open Database"}, "values": {"infrared_active_lines": 5, "strongest_line_cm-1": 143, "its_intensity_km_per_mol": 263, "total_intensity_km_per_mol": 661, "highest_polar_longitudinal_frequency_cm-1": 172, "lines": [{"frequency_cm-1": 22, "symmetry": "A2u (∥ c)", "relative_intensity": 13, "raman_active": false, "kinetic_energy": "Tl 64%, Te 24%"}, {"frequency_cm-1": 29, "symmetry": "Eg", "relative_intensity": null, "raman_active": true, "kinetic_energy": "Tl 100%"}, {"frequency_cm-1": 34, "symmetry": "A2g", "relative_intensity": null, "raman_active": false, "kinetic_energy": "Tl 54%, Te 46%"}, {"frequency_cm-1": 39, "symmetry": "Eu (⊥ c)", "relative_intensity": 21, "raman_active": false, "kinetic_energy": "Tl 57%, Te 25%, In 18%"}, {"frequency_cm-1": 50, "symmetry": "Eg", "relative_intensity": null, "raman_active": true, "kinetic_energy": "In 50%, Te 50%"}, {"frequency_cm-1": 72, "symmetry": "A2g", "relative_intensity": null, "raman_active": false, "kinetic_energy": "Te 54%, Tl 46%"}, {"frequency_cm-1": 75, "symmetry": "B1g", "relative_intensity": null, "raman_active": true, "kinetic_energy": "Te 100%"}, {"frequency_cm-1": 75, "symmetry": "Eu (⊥ c)", "relative_intensity": 47, "raman_active": false, "kinetic_energy": "Te 84%"}, {"frequency_cm-1": 89, "symmetry": "B2g", "relative_intensity": null, "raman_active": true, "kinetic_energy": "Te 61%, In 39%"}, {"frequency_cm-1": 109, "symmetry": "B1u", "relative_intensity": null, "raman_active": false, "kinetic_energy": "Te 100%"}, {"frequency_cm-1": 130, "symmetry": "A1g", "relative_intensity": null, "raman_active": true, "kinetic_energy": "Te 100%", "motion": "stretches In–Te"}, {"frequency_cm-1": 139, "symmetry": "Eg", "relative_intensity": null, "raman_active": true, "kinetic_energy": "Te 50%, In 50%", "motion": "stretches In–Te"}, {"frequency_cm-1": 143, "symmetry": "A2u (∥ c)", "relative_intensity": 100, "raman_active": false, "kinetic_energy": "In 69%, Te 31%", "motion": "stretches In–Te"}, {"frequency_cm-1": 161, "symmetry": "Eu (⊥ c)", "relative_intensity": 70, "raman_active": false, "kinetic_energy": "In 53%, Te 47%", "motion": "stretches In–Te"}, {"frequency_cm-1": 189, "symmetry": "B2g", "relative_intensity": null, "raman_active": true, "kinetic_energy": "In 61%, Te 39%", "motion": "stretches In–Te"}]}, "ground_state": {"method": "r²SCAN+rVV10", "program": "dft", "energy_above_hull_meV_per_atom": 0, "magnetic_order": "none"}, "notes_on_the_results": {"notes": ["By symmetry, the optical modes are A1g + B1g + 2B2g + 3Eg, seen in Raman spectra alone; 2A2u + 3Eu, seen in infrared spectra alone; and 2A2g + B1u, seen in neither.", "The Born charges, as means over directions and each element's atoms, are 2.49 for Tl, 2.93 for In and −2.71 for Te. A line's dipole needn't follow from the mean Born charges, since their principal values run from 2.42 to 3.95 for In."]}, "run_times": {"this_property": ["r²SCAN+rVV10 finite-difference Γ-point phonons with their ground state (8 atoms, 5×5×5 k-mesh): 34 s on 16 vCPUs (AMD EPYC).", "r²SCAN+rVV10 finite-difference Γ-point phonons with their ground state (8 atoms, 7×7×7 k-mesh): 5.5 min on 4 vCPUs (Intel Xeon 6975P-C).", "r²SCAN DFPT permittivity and Born charges with their ground state (8 atoms, 5×5×5 k-mesh, further k-points of its own for the field's response): 53 s on 4 vCPUs (AMD EPYC 9R45).", "Together these used 35 vCPU-minutes."]}}